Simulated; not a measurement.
{"property": "core-level binding energies and their shifts (XPS)", "surface": "bare In₀.₅Ga₀.₅As(110)", "species": "RuO4 (ruthenium tetroxide), adsorbed whole. Its Ru is bonded to 1 As of the surface; 1 of its O is bonded to 1 As and 1 In of the surface; 1 of its O is bonded to 2 In of the surface; 1 of its O is bonded to 1 Ga and 1 In of the surface. Within the slab 2 As–In bonds opened.", "structure_from": "r²SCAN+rVV10 in our DFT code relaxed it, after a search with a learned potential. It's the lowest structure found in which the adsorbate stays whole, and its reactions, which may lead lower, weren't searched for. In that functional it lies at -2.97 eV from the clean slab and the free adsorbate.", "series": ["Core levels after adsorption of compounds of Ru on bare In₀.₅Ga₀.₅As(110), changing the ligands", "Core levels after adsorption of RuO4 on the bare (110) faces of zinc-blende semiconductors, changing the compound"], "slab": "The slab was cut from the bulk crystal, with 5 atomic layers and a bare, relaxed back. The lowest 2 are held. Here its cell has 30 As, 15 In, 15 Ga, Ru and 4 O in all, on 1.46 nm², which makes 0.69 of the added species per nm². The alloy is modelled as ordered, with alternate cube planes of In and Ga, so that the two alternate along the face's chains.", "definition": "A binding energy is the energy that takes one electron out of that atom's core shell, with the other electrons relaxed and the nuclei held, as in the main line of an X-ray photoelectron spectrum (XPS). It counts from the clean face's vacuum level, with the substrate's own lines held where they are on the clean face, as spectra are aligned in practice. A measured spectrum counts from the sample's Fermi level, and so lies several eV lower, so it's the distances between the lines here, the substrate's included, that compare with one. A shift is this line less the other, so that a positive one is a higher binding energy. Its initial-state part is the change in the depth of the shell's Kohn–Sham level without a hole, and its final-state part is the rest, which is negative where the hole is better screened. Satellites, multiplets and vibrations are left out.", "method": "Plane-wave PAW DFT in VASP 6.6.1, in r²SCAN, HSE06 and PBEsol, all on that one structure, with a cutoff of 450 eV, real-space projectors, Gaussian smearing of 0.05 eV, a shifted 2×2 mesh, and the Coulomb kernel cut off across the vacuum. The PAW files are As_GW, In_d, Ga_d, Ru and O. Each energy is the difference of two self-consistent total energies, with and without the hole (ΔSCF). The hole is spherical and has no spin, and the rest of the core is frozen. The runs have no spin. The electron leaves the slab. Our own classical correction turns the thin slab, with a hole in every cell, into a thick solid with one hole. It treats the hole as a charge in a layered dielectric (after Komsa and Pasquarello, Phys. Rev. Lett. 110, 095505, 2013), whose permittivity is the slab's own answer to a field in r²SCAN. With a hole the bands' fillings are held, with few or no empty bands, so VASP's warnings of too few bands and of their order are expected. The energy is minimised until a step gains under 3 meV, or for at most 16 steps (twice, if those still gain over 30), in PBEsol from the ground state's orbitals, and then in each other functional from the last one's. That aims at the state which grows out of the ground state, though where the hole pulls an empty level down, electrons can drift into it. HSE06 took one point of that mesh, plus r²SCAN's change from there to the whole mesh. Charges are Bader's, from critic2, and count the hole's own. They're only a rough guide to a shift, since a hole makes its atom's basin swell, and the border between two atoms of one element moves easily. So a species' gain of Bader electrons overstates what the hole draws from the slab, most of all where its atom is bonded to the surface. A bond here is a distance within about 0.4 Å of the sum of two covalent radii.", "scale": "The calculation gives only differences, so each functional is made to match one measured line of each element, which no shift depends on: Ru 3d5/2 at 280 eV from the Fermi level in ruthenium (as given by the X-Ray Data Booklet), with HSE06 made to match r²SCAN on RuCp2 gas instead; O 1s at 539.9 eV in H2O gas (as given by Ozaki et al., 2016); In 3d5/2 at 443.9 eV from the Fermi level in indium (as given by the X-Ray Data Booklet), with HSE06 made to match r²SCAN on InMe3 gas instead; As 3d5/2 at 41.7 eV from the Fermi level in arsenic (as given by the X-Ray Data Booklet), with HSE06 made to match r²SCAN on AsH3 gas instead; Ga 2p3/2 at 1116.4 eV from the Fermi level in gallium (as given by the X-Ray Data Booklet), with HSE06 made to match r²SCAN on GaMe3 gas instead. ", "known_errors": "Our lab check was on bare and ended faces of Si, Ge, diamond and SiC, small organic molecules on Si and Ge, and bare III–V faces. r²SCAN missed 31 measured shifts between two lines of one element in one sample by 0.12 eV on average, or 25% of their mean size (HSE06 by 0.12 eV and PBEsol by 0.14 eV), and by 0.6 at most, and had the right sign in 24 of the 25 of 0.2 eV or more. It missed 6 distances between lines of unlike elements by 0.17 eV on average, or 0.06% (HSE06 by 0.16 eV and PBEsol by 0.24 eV), and by 0.3 at most. In a change of those from one species or surface to another it missed by 0.23 eV, or 25% of the changes' mean size. That met our own marks. It had no case like this one, with such a species on this sort of substrate, so these values' errors may be larger. A transition metal's own line in a compound is less sure: r²SCAN missed 6 measured shifts of Ti, Cr, Fe and Co between gases by 0.45 eV on average, or 18% (HSE06 by 0.30 eV). The scale of Ru, In, As and Ga is set in a metallic crystal, and carries over to other materials less well. On such scales r²SCAN's binding energies of gases were off from measurements by -0.1 to +0.1 eV for Sn, -1.2 to -0.3 eV for Ti, -1.1 to -0.3 eV for Cr, +0.3 to +0.4 eV for Fe and +0.2 to +0.9 eV for Co (at most 0.3%), and no other element was tested. A distance between such a line and another element's has that error too, and shifts between like compounds should be surer. On the molecules by which we chose the PAW files, r²SCAN's shifts differed on average from those of all-electron PySCF, whose whole core relaxes, by 0.34 eV for Ru (5%; 3 molecules; 0.07 eV in the final-state part alone), 0.03 eV for O (2%; 8 molecules; 0.05 eV in the final-state part alone), 0.04 eV for In (2%; 3 molecules; 0.08 eV in the final-state part alone), 0.07 eV for As (3%; 3 molecules; 0.03 eV in the final-state part alone) and 0.04 eV for Ga (2%; 4 molecules; 0.29 eV in the final-state part alone). In tests on a few insulators and semiconductors, a line moved by 0.03 eV on average and 0.16 at most with the holes twice as far apart, at the same coverage (21 holes, in PBEsol); by 0.03 eV on average and 0.10 at most with a thicker slab (9 holes, in PBEsol); by 0.01 eV on average and 0.08 at most with a finer k-mesh (15 holes, in PBEsol); by 0.03 eV on average and 0.13 at most with a cutoff of 600 eV and exact projectors (9 holes, in r²SCAN). Between our thin slabs of one compound, the distance of the substrate's own lines from each other varies by up to about 0.4 eV (0.7 in SrTiO₃). No shift of a surface species from a free molecule was checked against measurements, and such a one also has the error of the face's vacuum level. The lines are for this coverage, and include the field of the species in the other cells. In three PBEsol tests outside metals, a quarter of the coverage moved a line by 0.14 to 0.37 eV, or 14 to 27% of the species' change to the vacuum level. A line also depends on its structure: bonds 0.02 Å shorter moved one molecule's Hf 4f by 0.22 eV.", "substrate": {"about": "Its own lines are of a hole on one atom near the clean slab's middle, which is only 4 Å under its outermost atoms, moved by their initial-state shifts to the mean of that element's atoms there.", "binding_energy_eV": {"In 3d5/2": {"r²SCAN": 449.01, "HSE06": 448.97, "PBEsol": 448.91}, "Ga 2p3/2": {"r²SCAN": 1121.79, "HSE06": 1121.81, "PBEsol": 1121.62}, "As 3d5/2": {"r²SCAN": 45.48, "HSE06": 45.52, "PBEsol": 45.56}}, "electronic_permittivity_in_the_slab's_middle_in_r²SCAN": 12.3, "change_of_the_vacuum_level_from_the_clean_face's_in_r²SCAN_eV": 0.03}, "lines": [{"line": "Ru 3d5/2", "atom": "Ru1", "which_is": "Ru in RuO4, bonded to 4 O, and to As of the surface", "atoms_like_it_with_itself": 1, "bond_lengths_ang": {"O": [1.65, 1.88, 1.92, 1.94], "surface As": [2.43]}, "height_over_the_clean_face's_outermost_heavy_atom_ang": 0.7, "rerun": "So r²SCAN and HSE06 were run again from r²SCAN's own ground state, which stops sooner, with less of that transfer, and those are the values here. Where a transfer is real, the first value may be the better one. PBEsol's correction for the images takes the new dipole too. At first r²SCAN gave 288.45 eV.", "doubt": "Its energy was slow to settle, probably as electrons drifted into a level that the hole pulls down. So every functional's value may include some or all of that transfer, and a measured line may be split, or lie higher. ", "binding_energy_eV": {"r²SCAN": 288.56, "HSE06": 288.94, "PBEsol": 287.96}, "shifts": [{"from": "free RuO4's Ru bonded to 4 O", "eV": {"r²SCAN": -7.09, "HSE06": -7.28, "PBEsol": -6.88}, "initial-state_part_in_r²SCAN_eV": -3.72, "final-state_part_in_r²SCAN_eV": -3.37}], "in_r²SCAN": {"bader_charge_without_and_with_the_hole_e": [1.55, 1.15], "species'_gain_of_bader_electrons_with_the_hole": 0.94, "correction_for_the_hole's_images_already_included_eV": 1.98}}, {"line": "O 1s", "atom": "O2", "which_is": "O in RuO4, bonded to Ru, and to Ga and In of the surface", "atoms_like_it_with_itself": 1, "bond_lengths_ang": {"Ru": [1.88], "surface Ga": [1.96], "surface In": [2.3]}, "height_over_the_clean_face's_outermost_heavy_atom_ang": -0.8, "doubt": "Its energy was slow to settle, probably as electrons drifted into a level that the hole pulls down. So every functional's value may include some or all of that transfer, and a measured line may be split, or lie higher. ", "binding_energy_eV": {"r²SCAN": 535.19, "HSE06": 535.17, "PBEsol": 535.33}, "shifts": [{"from": "free RuO4's O bonded to Ru", "eV": {"r²SCAN": -4.12, "HSE06": -4.2, "PBEsol": -4.08}, "initial-state_part_in_r²SCAN_eV": -1.79, "final-state_part_in_r²SCAN_eV": -2.33}], "in_r²SCAN": {"bader_charge_without_and_with_the_hole_e": [-1.03, -0.72], "species'_gain_of_bader_electrons_with_the_hole": 0.56, "correction_for_the_hole's_images_already_included_eV": 2.02}}, {"line": "O 1s", "atom": "O3", "which_is": "O in RuO4, bonded to Ru, and to 2 In of the surface", "atoms_like_it_with_itself": 1, "bond_lengths_ang": {"Ru": [1.92], "surface In": [2.14, 2.18]}, "height_over_the_clean_face's_outermost_heavy_atom_ang": -0.8, "doubt": "Its energy was slow to settle, probably as electrons drifted into a level that the hole pulls down. So every functional's value may include some or all of that transfer, and a measured line may be split, or lie higher. ", "binding_energy_eV": {"r²SCAN": 534.75, "HSE06": 534.73, "PBEsol": 534.89}, "shifts": [{"from": "free RuO4's O bonded to Ru", "eV": {"r²SCAN": -4.58, "HSE06": -4.66, "PBEsol": -4.53}, "initial-state_part_in_r²SCAN_eV": -2.18, "final-state_part_in_r²SCAN_eV": -2.4}], "in_r²SCAN": {"bader_charge_without_and_with_the_hole_e": [-1.05, -0.73], "species'_gain_of_bader_electrons_with_the_hole": 0.64, "correction_for_the_hole's_images_already_included_eV": 1.99}}, {"line": "O 1s", "atom": "O4", "which_is": "O in RuO4, bonded to Ru, and to As and In of the surface", "atoms_like_it_with_itself": 1, "bond_lengths_ang": {"Ru": [1.94], "surface As": [1.9], "surface In": [2.32]}, "height_over_the_clean_face's_outermost_heavy_atom_ang": 0.8, "doubt": "Its energy was slow to settle, probably as electrons drifted into a level that the hole pulls down. So every functional's value may include some or all of that transfer, and a measured line may be split, or lie higher. ", "binding_energy_eV": {"r²SCAN": 535.97, "HSE06": 536.03, "PBEsol": 536.03}, "shifts": [{"from": "free RuO4's O bonded to Ru", "eV": {"r²SCAN": -3.34, "HSE06": -3.35, "PBEsol": -3.39}, "initial-state_part_in_r²SCAN_eV": -0.97, "final-state_part_in_r²SCAN_eV": -2.37}], "in_r²SCAN": {"bader_charge_without_and_with_the_hole_e": [-1.0, -0.69], "species'_gain_of_bader_electrons_with_the_hole": 0.6, "correction_for_the_hole's_images_already_included_eV": 2.05}}, {"line": "O 1s", "atom": "O5", "which_is": "O in RuO4, bonded to Ru", "atoms_like_it_with_itself": 1, "bond_lengths_ang": {"Ru": [1.65]}, "height_over_the_clean_face's_outermost_heavy_atom_ang": 1.7, "rerun": "So r²SCAN and HSE06 were run again from r²SCAN's own ground state, which stops sooner, with less of that transfer, and those are the values here. Where a transfer is real, the first value may be the better one. PBEsol's correction for the images takes the new dipole too. At first r²SCAN gave 535.89 eV.", "doubt": "Its energy was slow to settle, probably as electrons drifted into a level that the hole pulls down. So every functional's value may include some or all of that transfer, and a measured line may be split, or lie higher. ", "binding_energy_eV": {"r²SCAN": 536.0, "HSE06": 536.04, "PBEsol": 536.0}, "shifts": [{"from": "free RuO4's O bonded to Ru", "eV": {"r²SCAN": -3.32, "HSE06": -3.34, "PBEsol": -3.41}, "initial-state_part_in_r²SCAN_eV": -0.48, "final-state_part_in_r²SCAN_eV": -2.84}], "in_r²SCAN": {"bader_charge_without_and_with_the_hole_e": [-0.6, -0.43], "species'_gain_of_bader_electrons_with_the_hole": 0.73, "correction_for_the_hole's_images_already_included_eV": 2.05}}, {"line": "In 3d5/2", "atom": "In6", "which_is": "surface In bonded to 3 As, and to 2 O of the species", "atoms_like_it_with_itself": 1, "bond_lengths_ang": {"As": [2.6, 2.64, 2.65], "species O": [2.18, 2.3]}, "height_over_the_clean_face's_outermost_heavy_atom_ang": -2.4, "binding_energy_eV": {"r²SCAN": 449.02, "HSE06": 449.02, "PBEsol": 448.88}, "shifts": [{"from": "the substrate's own line", "eV": {"r²SCAN": 0.02, "HSE06": 0.05, "PBEsol": -0.02}, "initial-state_part_in_r²SCAN_eV": -0.23, "final-state_part_in_r²SCAN_eV": 0.25}], "in_r²SCAN": {"bader_charge_without_and_with_the_hole_e": [1.17, 1.34], "correction_for_the_hole's_images_already_included_eV": 1.91}}, {"line": "As 3d5/2", "atom": "As7", "which_is": "surface As bonded to Ga, and to O and Ru of the species", "atoms_like_it_with_itself": 1, "bond_lengths_ang": {"Ga": [2.54], "species O": [1.9], "species Ru": [2.43]}, "height_over_the_clean_face's_outermost_heavy_atom_ang": 1.5, "doubt": "Its energy was slow to settle, probably as electrons drifted into a level that the hole pulls down. So every functional's value may include some or all of that transfer, and a measured line may be split, or lie higher. ", "binding_energy_eV": {"r²SCAN": 46.75, "HSE06": 47.04, "PBEsol": 46.71}, "shifts": [{"from": "the substrate's own line", "eV": {"r²SCAN": 1.27, "HSE06": 1.52, "PBEsol": 1.14}, "initial-state_part_in_r²SCAN_eV": 1.06, "final-state_part_in_r²SCAN_eV": 0.21}], "in_r²SCAN": {"bader_charge_without_and_with_the_hole_e": [0.34, 0.26], "correction_for_the_hole's_images_already_included_eV": 1.98}}, {"line": "Ga 2p3/2", "atom": "Ga8", "which_is": "surface Ga bonded to 3 As, and to O of the species", "atoms_like_it_with_itself": 1, "bond_lengths_ang": {"As": [2.44, 2.45, 2.54], "species O": [1.96]}, "height_over_the_clean_face's_outermost_heavy_atom_ang": -0.6, "binding_energy_eV": {"r²SCAN": 1121.67, "HSE06": 1121.76, "PBEsol": 1121.5}, "shifts": [{"from": "the substrate's own line", "eV": {"r²SCAN": -0.12, "HSE06": -0.05, "PBEsol": -0.12}, "initial-state_part_in_r²SCAN_eV": -0.41, "final-state_part_in_r²SCAN_eV": 0.29}], "in_r²SCAN": {"bader_charge_without_and_with_the_hole_e": [0.87, 0.85], "correction_for_the_hole's_images_already_included_eV": 1.99}}, {"line": "In 3d5/2", "atom": "In9", "which_is": "surface In bonded to 2 As, and to 2 O of the species", "atoms_like_it_with_itself": 1, "bond_lengths_ang": {"As": [2.55, 2.57], "species O": [2.14, 2.32]}, "height_over_the_clean_face's_outermost_heavy_atom_ang": -0.7, "binding_energy_eV": {"r²SCAN": 449.46, "HSE06": 449.47, "PBEsol": 449.3}, "shifts": [{"from": "the substrate's own line", "eV": {"r²SCAN": 0.45, "HSE06": 0.49, "PBEsol": 0.39}, "initial-state_part_in_r²SCAN_eV": 0.09, "final-state_part_in_r²SCAN_eV": 0.36}], "in_r²SCAN": {"bader_charge_without_and_with_the_hole_e": [1.1, 1.29], "correction_for_the_hole's_images_already_included_eV": 1.96}}], "agreement_of_the_functionals": {"shifts_whose_sign_they_agree_on": 7, "shifts_whose_sign_they_disagree_on": 0, "other_shifts_within_0.1_eV_of_zero_in_one_or_more": 2, "their_mean_span": "0.16 eV, or 6% of the shifts' mean size"}, "clean_face's_top_atoms'_binding_energies_in_r²SCAN_eV": ["As bonded to Ga and 2 In, 0.0 Å deep: 45.30", "In bonded to 3 As, 0.7 Å deep: 449.34", "Ga bonded to 3 As, 0.8 Å deep: 1121.99", "As bonded to 2 Ga and In, 0.2 Å deep: 45.30"], "structure": {"about": "In Å, with z along the outward normal. The atoms with lines are numbered, and the rest of the species and the slab's nearest atoms follow.", "cell_ang": [[10.16, 0.0, 0.0], [-0.061, 14.347, 0.0], [0.0, 0.0, 21.0]], "atoms": ["Ru1 0.00 0.00 0.00", "O2 0.92 -0.67 -1.50", "O3 -0.91 0.92 -1.42", "O4 -1.70 -0.91 0.19", "O5 0.80 0.97 1.07", "In6 0.54 0.99 -3.05", "As7 -0.49 -2.24 0.80", "Ga8 0.99 -2.61 -1.23", "In9 -2.96 0.32 -1.33", "As -0.10 -3.81 -3.06", "As 3.37 -2.40 -0.72", "As -3.71 2.70 -0.79", "As -3.70 -1.35 -3.14", "As -0.35 -0.12 -5.24", "As 3.17 0.95 -2.95", "As -0.35 3.48 -3.19", "Ga 3.98 -1.43 -2.93", "Ga -2.82 3.42 -3.01"]}, "run_times": ["the ground state of a slab in VASP, in PBEsol and then r²SCAN, with its answer to a field (65 atoms): 765 s on 16 vCPUs (Intel Xeon).", "the ground state of a slab in VASP, in PBEsol and then r²SCAN and then HSE06 (65 atoms): 1,491 s on 16 vCPUs (AMD EPYC).", "a core hole of a slab in VASP, in PBEsol and then r²SCAN, 9 runs (65 atoms): 424 to 545 s each on 16 vCPUs (AMD EPYC, Intel Xeon).", "a core hole of a slab in VASP, in PBEsol and then r²SCAN and then HSE06, 9 runs (65 atoms): 1,065 to 1,748 s each on 16 vCPUs (AMD EPYC, Intel Xeon).", "a core hole of a slab in VASP, in r²SCAN, 2 runs (65 atoms): 475 to 495 s each on 16 vCPUs (Intel Xeon).", "a core hole of a slab in VASP, in r²SCAN and then HSE06, 2 runs (65 atoms): 1,200 to 1,482 s each on 16 vCPUs (Intel Xeon)."]}